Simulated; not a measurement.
{"formula": "Hg2PdNpO6", "space_group": "C2/m", "property": "magnetic ground state among collinear orders", "method": {"name": "r²SCAN", "program": "dft", "known_error": "On compounds of Ce, Yb and the actinides in our tests, it told rightly whether a magnet has a net moment or is an antiferromagnet in 29 of 41, and gave moments to 30 of 43 that have no magnetic order."}, "notes": ["The moments are spins alone, and a site's is that within a sphere whose radius is about 0.4 of its atom's shortest bond.", "A label such as O1 counts that element's sites, in the structure's order.", "The values with spin–orbit coupling rest on a further run, with no atom moved and the spins started along c. All the others leave it out. A small change in an actinide's spin doesn't show that the coupling matters little.", "A partly filled 5f shell has several states in r²SCAN, and a calculation can end in one that is up to 0.1 eV per atom above the lowest, with another gap and another ranking of the magnetic orders.", "The moments on neptunium are the spins alone, without the orbital moment, which opposes the spin and is usually as large or larger. The real moments on neptunium, and their order, may be quite different, or they may vanish.", "r²SCAN puts the filled 5f levels of neptunium too high and the empty ones too low, so the real gap may be much wider than r²SCAN's, as it was by 1.5 to 2 eV in our tests of three dioxides."], "caution": "Some of these results are doubtful; see the notes after them.", "structure": {"cell": {"a": 10.749, "b": 5.693, "c": 4.881, "beta": 111.67}, "sites": [["Hg", "4i", 0.2156, 0, 0.7029], ["Pd", "2a", 0, 0, 0], ["Np", "2d", 0, 0.5, 0.5], ["O", "4i", 0.3342, 0, 0.1645], ["O", "8j", 0.0898, 0.2341, 0.315]], "relaxed_in": "r²SCAN", "starting_structure": "a calculated one from the Alexandria database"}, "values": {"magnetic_order": "antiferromagnetic", "kind_of_order_is_decided_in_this_method": false, "net_moment_μB_per_formula_unit": 0.0, "site_moments_μB": {"Np": [0.97, -0.97], "O1": [0.04, -0.04], "O2": [0.04, -0.04]}, "with_spin_orbit": {"sizes_of_spin_moments_μB": {"Np": 0.89}}, "without_it_on_the_same_k_points": {"sizes_of_spin_moments_μB": {"Np": 0.97}}, "list_of_orders": [{"order": "the ground state's order (spins opposed in all of the Np–Np pairs at 4.88 Å, all at 5.69 Å and half at 6.08 Å)", "energy_meV_per_magnetic_atom": -0.4}, {"order": "parallel spins", "energy_meV_per_magnetic_atom": 0}, {"order": "spins opposed in all of the Np–Np pairs at 4.88 Å, none at 5.69 Å and all at 6.08 Å", "energy_meV_per_magnetic_atom": 0.1}, {"order": "spins opposed in none of the Np–Np pairs at 4.88 Å, none at 5.69 Å and all at 6.08 Å", "energy_meV_per_magnetic_atom": 0.4}]}, "ground_state": {"method": "r²SCAN", "program": "dft", "energy_above_hull_meV_per_atom": 32}, "notes_on_the_results": {"notes": ["By their coarse meshes of k-points, the list's energies can be several meV off.", "The magnetic order is undecided, since the lowest states are too close to rank with confidence. One of them has a net moment of 1.0 μB per formula unit, and the values are for another. Spins are opposed in all of the Np–Np pairs at 4.88 Å and in all at 5.69 Å. The spins form alternating (1 1 −1) layers, 3.7 Å apart.", "This is the lowest state found from seven collinear starts. The list's distances and energies, per Np, are from rougher runs with fewer k-points, on the structure relaxed from parallel spins. With the full k-points, and relaxed only where that promised a gain, this state lies 0.3 meV per Np below parallel spins. Relaxing this order promised next to no gain, so its structure is the one to which the parallel start relaxed. The gap depends on the order: in r²SCAN and on the same k-points, another state, with a net moment of 1.0 μB per formula unit, has a gap that is 0.09 eV narrower. The list leaves out further states, from +0.9 up."]}}